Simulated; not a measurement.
{"formula": "NaTl3Np2Te6", "space_group": "C2/m", "property": "effective masses", "method": {"name": "r²SCAN+rVV10 without spin–orbit coupling or phonons, as the bare bands' conductivity masses, averaged over each edge's carriers at 300 K", "program": "The DFT code and BoltzTraP2 26.3.1", "known_error": "We have no test on magnets or on bands as narrow as its electrons', whose masses depend strongly on the functional, and whose real carriers often hop as small polarons."}, "notes": ["A carrier's mass is the harmonic mean over directions.", "The distance to the next band is the least at one k-point, among the states within 0.1 eV of the edge.", "The moments are held in their order, which a real crystal may have lost at 300 K. Another order, even of nearly the same energy, can halve or double a heavy mass.", "In reality an actinide's 5f bands are much changed by spin–orbit coupling and by correlation, which are left out, so the figures for any edge that is made of them are only a rough guide.", "Coordinates of k are in the reciprocal axes of the conventional cell.", "The remaining notes are on the crystal's structure and ground state.", "A partly filled 5f shell has several states in r²SCAN, and a calculation can end in one that is up to 0.1 eV per atom above the lowest, with another gap and another ranking of the magnetic orders.", "The ground state's moments on neptunium are the spins alone, without the orbital moments that spin–orbit coupling brings. The real moments on neptunium, and their order, may be quite different, or they may vanish.", "With moments on an open 5f shell, the gap in r²SCAN+rVV10 was typically one to two thirds of HSE06's in our tests, both without spin–orbit coupling, which may narrow them.", "With spin–orbit coupling a gap in r²SCAN+rVV10 is usually too narrow, so it needn't be nearer the real one than the gap without.", "r²SCAN+rVV10 can choose the wrong magnetic order, or give one to a crystal that really has none."], "caution": "Some of these results are doubtful; see the notes after them.", "values": {"electron_mass_mₑ": 7.4, "electron_masses_by_direction_mₑ": {"at 10° from [10−1]": 5.1, "along b": 8.4, "at 15° from [101]": 11}, "electron_density_of_states_mass_mₑ": 14, "effective_density_of_conduction_states_at_300_K_per_cm3": 1.2e+21, "conduction_bottom_at": "near k = (0.43, 0.05, −0.6)", "distance_to_the_next_conduction_band_of_its_spin_eV": 0.0, "hole_mass_mₑ": 1.1, "hole_masses_by_direction_mₑ": {"at 4° from the normal to the ab plane": 0.6, "along b": 1.7, "at 4° from a": 2.0}, "hole_density_of_states_mass_mₑ": 1.6, "effective_density_of_valence_states_at_300_K_per_cm3": 5.2e+19, "valence_top_at": "zone-boundary point k = (0, 0, 0.5)", "distance_to_the_next_valence_band_of_its_spin_eV": 0.08}, "structure": {"cell": {"a": 7.755, "b": 13.37, "c": 8.409, "beta": 107.61}, "sites": [["Na", "2a", 0, 0, 0], ["Tl", "2d", 0, 0.5, 0.5], ["Tl", "4h", 0, 0.159, 0.5], ["Np", "4g", 0, 0.3318, 0], ["Te", "4i", 0.2804, 0, 0.7895], ["Te", "8j", 0.249, 0.3235, 0.7774]], "relaxed_in": "r²SCAN+rVV10", "starting_structure": "a calculated one from the Alexandria database"}, "ground_state": {"method": "r²SCAN+rVV10", "program": "dft", "energy_above_hull_meV_per_atom": 37, "magnetic_order": "antiferromagnetic"}, "notes_on_the_results": {"notes": ["HSE06 puts the conduction bottom near k = (0.67, 0, −0.33), so the electrons' masses may differ from these."]}, "run_times": {"this_property": ["r²SCAN+rVV10 single point with band energies, 6 runs (12 atoms, 100 k-points, spin-polarised): from 3.3 min (bands at 1 k-point) to 8.5 min (bands at 320 k-points) on 16 vCPUs (Intel Xeon), summing to 35 min.", "BoltzTraP2, band interpolation and Boltzmann transport (12 atoms, 16 bands, 562 irreducible k-points): 13 s on 4 vCPUs (AMD EPYC).", "Together these used 9.3 vCPU-hours."]}}